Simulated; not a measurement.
{"formula": "GaTe", "space_group": "P6_3/mmc", "property": "point defect", "of": {"defect": "F on Te's site"}, "method": {"name": "HSE06 supercell at one k-point, with the atoms held where r²SCAN+rVV10 left them after a search in PBEsol, and corrected for its size", "program": "VASP 6.6.1, with our DFT code for the band gap and the permittivities, and pydefect 0.10.1 for the correction", "known_error": "Twenty donors' levels were 0.13 eV from measured ones on average, but the eight deeper than 0.1 eV were 0.3 off and the worst 1.2."}, "notes": ["Charges from +1 to −1 were calculated, in a supercell of 56 atoms whose images lie 10.8 Å apart. There, at one mean-value k-point, away from Γ, VASP relaxed nine defect structures with PBEsol, and then, with r²SCAN+rVV10, the best at each charge that the defect held. A relaxation stops, often at its first step in the second functional, once it is predicted to gain under 4 meV more in the first or 8 meV in the second, and that gain is counted. One that runs out of steps may have up to 50 meV left. The size correction (after Kumagai and Oba) uses a static permittivity of 7.1 to 11.5 by axis.", "Only the nearest neighbours are listed, so longer bonds may be left out.", "The remaining notes are on the crystal's structure and ground state.", "Without spin–orbit coupling, a narrow gap in r²SCAN+rVV10 of a compound of Sb, Te, Hg or Tl can be too wide as well as too narrow."], "caution": "Some of these results are doubtful; see the notes after them.", "structure": {"cell": {"a": 4.068, "c": 16.986}, "sites": [["Ga", "4f", "1/3", "2/3", 0.1786], ["Te", "4f", "1/3", "2/3", 0.6044]], "relaxed_in": "r²SCAN+rVV10", "starting_structure": "a calculated one from the Materials Project"}, "values": {"host_band_gap_eV": 0.89, "stable_charges": [1, 0, -1], "transition_levels": [{"charges": "+1/0", "above_valence_band_eV": 0.2, "below_conduction_band_eV": 0.69}, {"charges": "0/-1", "above_valence_band_eV": 0.26, "below_conduction_band_eV": 0.64}]}, "ground_state": {"method": "r²SCAN+rVV10", "program": "our DFT code", "energy_above_hull_meV_per_atom": 0, "magnetic_order": "none"}, "notes_on_the_results": {"notes": ["VASP then ran HSE06 on three of the defect's structures and on the perfect cell, with the atoms held. Those are the states that were stable in r²SCAN or might become so, and the hybrid hasn't tested any other charge. The valence-band top is the perfect cell's highest level, moved by r²SCAN's step from its k-point to the true top, and the gap of 0.9 eV is HSE06's by our DFT code. These values leave out spin–orbit coupling, which narrows the ground state's gap by 0.09 eV.", "As the Fermi level rises through the gap, the defect's charge goes from +1 to 0, then −1. (+1/0) lies 0.20 eV above the valence-band top and 0.69 eV below the conduction-band bottom. (0/−1) lies 0.26 eV above the valence-band top and 0.64 eV below the conduction-band bottom.", "Counting from the valence-band top, the study from r²SCAN+rVV10's energies, in the same gap, has (+1/0) at 0.09 eV; (0/−1) at 0.17 eV.", "At a charge of +1, it has 3 Ga at 2.20 to 2.27 Å, where Te had 3 Ga at 2.66 Å, and lies 0.9 Å off the site. At a charge of 0, with one unpaired electron and 43% of the atoms' spin on one Ga, it has 2 Ga at 1.97 to 2.01 Å, where Te had 3 Ga at 2.66 Å, and lies 1.2 Å off the site. At a charge of −1, it has 2 Ga at 1.96 to 2.03 Å, where Te had 3 Ga at 2.66 Å, and lies 1.2 Å off the site, and one Ga atom has moved 1.1 Å towards the defect's site.", "The charge 0 is stable by only 0.03 eV, which is within this method's error, so it may not be stable at all."]}, "run_times": {"this_property": ["Our DFT code, r²SCAN single point, 2 runs (8 atoms): 8 s (72 k-points) and 10 s (243 k-points) on 4 vCPUs (AMD EPYC).", "Our DFT code, r²SCAN single point with band energies, 4 runs (8 atoms): from 7 s (98 k-points, bands at 4 k-points) to 18 s (128 k-points, bands at 79 k-points) on 4 vCPUs (AMD EPYC), summing to 44 s.", "Our DFT code, HSE06 single point with band energies (8 atoms, 98 k-points, bands at 1 k-point): 41 s on 16 vCPUs (AMD EPYC).", "Our DFT code, r²SCAN DFPT Γ-point phonons, permittivity and Born charges with their ground state (8 atoms, 128 k-points, 432-point k-mesh for the density and further k-points of its own for the field's response): 47 s on 16 vCPUs (AMD EPYC).", "pydefect, finite-size charge corrections, 10 runs: 2 to 3 s each on 4 vCPUs (Intel Xeon), summing to 22 s.", "Its runs, timed or not, include those on the perfect crystal, and the semilocal search for the defect's structures."]}}